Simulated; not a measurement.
{"formula": "K4P4O12·2H2O", "space_group": "P-1", "property": "refractive index and optical absorption", "method": {"name": "r²SCAN by independent particles, moved to HSE06's gap, without excitons, local fields, phonons or spin–orbit coupling", "program": "dft", "known_error": "In our tests on 54 crystals with direct gaps over 1.2 eV, it missed the refractive index measured below the gap by 3% on average, while Abbe numbers were about a quarter too high, and absorption near the edge was often only half the measured."}, "notes": ["The onsets share the error of HSE06's gap. In our tests on 19 crystals other than halides to which it gave over 6 eV, HSE06 missed the measured gap, mostly an edge of absorption, by 0.65 eV on average, and was usually too narrow.", "The remaining notes are on the crystal's structure and ground state.", "The gap in r²SCAN is typically 20 to 30% too narrow, by our tests."], "structure": {"cell": {"a": 8.131, "b": 8.205, "c": 11.18, "alpha": 82.37, "beta": 84.29, "gamma": 88.85}, "sites": [["K", "2i", 0.1137, 0.202, 0.0701], ["K", "2i", 0.2139, 0.3762, 0.4258], ["K", "2i", 0.253, 0.7939, 0.552], ["K", "2i", 0.3195, 0.7184, 0.0476], ["H", "2i", 0.236, 0.0133, 0.3196], ["H", "2i", 0.4036, 0.0544, 0.3579], ["H", "2i", 0.4313, 0.3818, 0.1663], ["H", "2i", 0.48, 0.2011, 0.1826], ["P", "2i", 0.0209, 0.7859, 0.2825], ["P", "2i", 0.1254, 0.504, 0.7965], ["P", "2i", 0.2827, 0.0441, 0.7857], ["P", "2i", 0.4419, 0.3605, 0.6979], ["O", "2i", 0.0236, 0.3311, 0.8153], ["O", "2i", 0.0242, 0.6385, 0.7373], ["O", "2i", 0.0509, 0.6879, 0.3999], ["O", "2i", 0.1477, 0.902, 0.2165], ["O", "2i", 0.1517, 0.1158, 0.6923], ["O", "2i", 0.1875, 0.5155, 0.9152], ["O", "2i", 0.1989, 0.9845, 0.9072], ["O", "2i", 0.2727, 0.4696, 0.6934], ["O", "2i", 0.2856, 0.0613, 0.383], ["O", "2i", 0.3847, 0.2069, 0.7998], ["O", "2i", 0.3926, 0.9294, 0.7212], ["O", "2i", 0.4226, 0.2816, 0.1289], ["O", "2i", 0.4313, 0.5505, 0.249], ["O", "2i", 0.4776, 0.3088, 0.576]], "relaxed_in": "r²SCAN", "starting_structure": "a measured one from the Crystallography Open Database"}, "values": {"refractive_index_at_long_wavelengths": 1.49, "electronic_permittivity": 2.23, "refractive_index_at_589_nm": 1.5, "refractive_index_at_589_nm_by_polarisation": {"at 26° from a": 1.5, "at 22° from b": 1.5, "at 11° from c": 1.51}, "birefringence_at_long_wavelengths": 0.013, "birefringence_at_589_nm": 0.014, "abbe_number": 83, "onset_of_direct_absorption_at_1_per_μm_eV": 7.78, "onset_above_band_gap_eV": 0.7, "onset_of_direct_absorption_at_10_per_μm_eV": 8.98, "direct_absorption_at_589_nm_per_μm": 0, "efficiency_of_an_ideal_solar_cell_0.5_μm_thick_by_direct_absorption_percent": 0.0}, "ground_state": {"method": "r²SCAN", "program": "dft", "energy_above_hull_meV_per_atom": 30, "magnetic_order": "none"}, "notes_on_the_results": {"notes": ["Every transition is moved up by 1.13 eV, which makes the least direct gap 7.08 eV, as in HSE06. That is also its band gap.", "The transition across r²SCAN's least direct gap, at Γ, is weak: its Kane energy 2|p|²/m is 0.07 eV, as a mean over polarisations. The first transition at that point whose mean Kane energy is 1 eV or more lies 1.13 eV higher.", "Direct absorption that is under 1 per μm, but can still matter in a thick piece, begins at the least direct gap of 7.08 eV.", "Some polarisation reaches 1 per μm at 7.53 eV, and at 7.93 eV all of them do, a spread of 0.40 eV. The first polarisation lies at 41° from b and the last at 31° from c, 80° apart.", "Up to 14 eV, the mean ε₂, smoothed by 0.1 eV, has a peak of 2.6 at 11.0 eV."]}, "run_times": {"this_property": ["HSE06 single point with band energies (52 atoms, 8 k-points, bands at 4 k-points): 24 s on 32 vCPUs (AMD EPYC).", "r²SCAN single point with independent-particle optics (52 atoms, 30 k-points, 311 bands, k·p interpolation between the k-points): 88 s on 16 vCPUs (AMD EPYC).", "r²SCAN single point with independent-particle optics (52 atoms, 30 k-points, 1 k-point for the optics, 107 empty bands): 38 s on 16 vCPUs (AMD EPYC).", "Together these used 46 vCPU-minutes."]}}